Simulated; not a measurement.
{"formula": "YCuSn3", "space_group": "Pbcm", "property": "orbital make-up of the electronic states", "method": {"name": "r²SCAN, with Löwdin's projections of the states", "program": "our DFT code", "known_error": "In our tests on 61 crystals, our DFT code and VASP agreed within 0.05 eV on a centre and 1 point on a share nine times in ten, but another choice of orbitals often changes a share by 10 to 60% of itself, and typically moves a centre by 0.1 eV, or by 0.3 for an early metal's d and 0.7 for a metal's p."}, "notes": ["Our DFT code projects the states on free atoms' orbitals, made orthogonal by Löwdin's method, and our own script averages over energy, so counts and shares are approximate.", "A shell's centre is the mean energy of the middle 80% of its filled states, over all its element's atoms, and its marks are the means around their 10% and 90% points. Its count includes its share of the bonds, so a formally empty shell has one too.", "Energies are from the Fermi level, and states are counted down to −12 eV, or −17 for Y 4d, Sn 5s and Sn 5p. A shell may have gaps between its marks, so its centre is a mean and needn't be a level. Weight in a distant band can pull a mark far out, and the centre too.", "Densities of states are of both spins, and are converged to about 5%, except beside narrow peaks and in dips. Those at the Fermi level are averaged over about 0.1 eV, so beside a steep edge they take in its tail.", "The rest of the states lies in shells that aren't named, such as most elements' outer s, or in no orbital, as between the atoms. Most metals' empty p shells aren't projected on, so their neighbours' counts and shares take in part of that weight.", "The d shell of Y is wide enough to take in part of the neighbours' states, so its weight in the filled states and at the Fermi level can be too high.", "These states are calculated without spin–orbit coupling, which would split Sn 5p.", "The remaining notes are on the crystal's structure and ground state.", "r²SCAN puts grey tin, the reference for Sn, about 0.1 eV per atom too far below white tin, the metal (against the real difference in Mehl et al., arXiv:2010.07168). So a metal's formation energy can be about 0.1 eV too high for each Sn atom, as our fit to measured intermetallics also finds, with a wide scatter. That changes its energy above the hull only where elemental Sn is a competing phase."], "values": {"filled_shells": {"Y 4d": {"electrons_per_atom": 2.3, "centre_eV": -2.11, "lower_mark_eV": -6.8, "upper_mark_eV": -0.3}, "Cu 3d": {"electrons_per_atom": 9.7, "centre_eV": -3.51, "lower_mark_eV": -4.3, "upper_mark_eV": -2.6}, "Sn 5s": {"electrons_per_atom": 1.5, "centre_eV": -7.1, "lower_mark_eV": -9.6, "upper_mark_eV": -2.6}, "Sn 5p": {"electrons_per_atom": 2.7, "centre_eV": -2.69, "lower_mark_eV": -6.9, "upper_mark_eV": -0.6}}, "states_at_the_fermi_level_per_eV_per_atom": 0.45, "mean_states_per_eV_per_atom_in_ranges_from_the_fermi_level": {"−1.5 to 0 eV": 0.57, "−0.3 to 0 eV": 0.52, "0 to 0.3 eV": 0.42, "0 to 1.5 eV": 0.36}, "shares_at_the_fermi_level_percent": {"Sn 5p": 54, "Y 4d": 29, "Sn 5s": 6, "Cu 3d": 5, "the rest": 5}, "states_at_the_fermi_level_per_eV_per_atom_of_its_element": {"Y 4d": 0.65, "Cu 3d": 0.12, "Sn 5s": 0.048, "Sn 5p": 0.4}}, "structure": {"cell": {"a": 12.486, "b": 6.146, "c": 6.05}, "sites": [["Y", "4d", 0.1984, 0.0048, 0.25], ["Cu", "4c", 0.3855, 0.25, 0], ["Sn", "4c", 0.0012, 0.25, 0], ["Sn", "4d", 0.2684, 0.5177, 0.25], ["Sn", "4d", 0.4471, 0.8997, 0.25]], "relaxed_in": "r²SCAN", "starting_structure": "a calculated one from the Alexandria database"}, "ground_state": {"method": "r²SCAN", "program": "our DFT code", "energy_above_hull_meV_per_atom": 79, "magnetic_order": "none"}, "notes_on_the_results": {"notes": ["Within 1.5 eV of the Fermi level the density of states, per eV and atom and averaged over about 0.1 eV, is highest (0.70) at −0.90 eV. Within 1.5 eV of the Fermi level it is lowest (0.21) at +0.50 eV."]}, "run_times": {"this_property": ["Our DFT code, r²SCAN single point with density of states (20 atoms, 108 k-points, 726-point k-mesh for the density of states): 2.7 min on 16 vCPUs (Intel Xeon)."]}}